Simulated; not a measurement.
{"material": "Pm-3n W(110) on Im-3m Na(110)", "family": "joints between two conductors", "design": {"substrate": "Na", "film": "W Pm-3n", "fit": 1}, "method": "One abrupt interface between two stoichiometric slabs in vacuum, at 0 K, with the film strained to the substrate. Indices are on the axes of each space group's standard setting. Each crystal was relaxed beforehand in r²SCAN+rVV10 in VASP. The learned potential PET-MAD ranked its faces and endings, and with D3 chose the arrangement, and but for magnetic metals and some other magnets set the film's thinning and inner displacements and each slab's far face, which DFT holds as they are. r²SCAN+rVV10 in our DFT code (PAW, 480 eV, dipole correction) relaxed up to 6 Å on each side of the interface, and the same atoms of each slab alone, for up to three pairs of endings. The values are those of the pair with the highest work of separation less the cost of its two cuts, which is the potential's less what the bare slabs gain in DFT.", "check_against_measurements": {"summary": "The works were compared with published values for 30 pairs. The 6 pairs of solid elements, whose values rest on estimated surface energies, were 0.27 J/m² off (root mean square), but the 24 of a metal on a carbide, nitride or boride, mostly measured as liquid drops and then raised by 28% (the median by which the solid metals' calculated surface energies exceed their liquids' measured surface tensions), were 1.3 J/m² too high on average, and their differences hardly beat predicting none (1.15 against 1.26 J/m²). The work functions of 41 faces, nearly all of elements, were 0.31 eV off, and 0.11 eV too low on average. Works between other compounds, and the distance, are unchecked. About a fifth of the library was added after this comparison: most of its magnets, ordered alloys and semimetals, every crystal of over 24 atoms, and those with Pr, Nd or a noble gas.", "properties": {"work of separation": {"bar": "missed, with an error in a change of 1.18 J/m², against a bar of 0.45 and 1.44 for predicting no change", "least_change_taken_as_resolved": "1.45 J/m²"}, "contact potential": {"bar": "missed, with an error in a change of 0.41 eV, against a bar of 0.30 and 0.82 for predicting no change", "least_change_taken_as_resolved": "0.45 eV"}}}, "warnings": ["Nothing tests how far the two crystals would react in time, or whether this interface could be grown. Other faces, endings or oxygen contents can give very different values."], "substrate": {"formula": "Na", "space_group": "Im-3m", "lattice_lengths_A": [4.183, 4.183, 4.183], "face": "(110)", "cells_in_the_ending": 1, "outer_planes_before_relaxing": "Na, Na at 3.0 Å", "bare_work_function_eV": 2.92}, "film": {"formula": "W", "space_group": "Pm-3n", "lattice_lengths_A": [5.037, 5.037, 5.037], "face": "(110)", "cells_in_the_ending": 1, "outer_planes_before_relaxing": "W₂, W₂ at 0.9 Å, W₂ at 1.8 Å, W₂ at 2.7 Å", "note": "The lattice lengths are the unstrained crystal's, and the bare levels the strained film's.", "bare_work_function_eV": 4.72}, "fit": "2 cells of W(110) on 6 of Na(110), with [1-10] along [1-1-1], in 74.2 Å² and 88 atoms; the film is strained by +1.7% and +1.7% in the plane and −1.1% along its normal", "values": {"work_of_separation_J_per_m2": 1.52, "shortest_distance_across_A": 3.06, "contact_potential_eV": 1.8}, "standard_errors": {}, "definitions": {"work_of_separation_J_per_m2": "The energy to part the interface into two relaxed slabs, with the film still strained.", "shortest_distance_across_A": "The shortest distance between an atom of the substrate and one of the film.", "contact_potential_eV": "The film's work function less the substrate's, on the bare faces that join."}, "search": ["the learned potential PET-MAD, with D3's dispersion, relaxed 32 placings of 2 pairs of endings, and has a work of separation of 1.52 J/m² for this one", "W ends, before relaxing and in one cell of its face, in W₂, W₂ at 0.9 Å, W₂ at 1.8 Å, W₂ at 2.7 Å"], "other_endings": ["in the same DFT with W ending in W, W₂ at 0.9 Å, W₂ at 1.8 Å, W₂ at 2.7 Å (the cut goes through a plane of W₂, and leaves it partly filled, with W), which ranks 0.16 J/m² behind: contact potential +1.23 eV and work of separation 1.50 J/m², with a bare work function of 4.15 eV for W and W–Na nearest across (its joined cell's furthest atom, of Na, moved 1.54 Å; less sure, for a rearranged joined cell and a slab that may have changed form)"], "bonding": "shortest distance across 3.06 Å (W–Na, the film's atom first); contacts within 1.17 times their covalent radii and 0.7 Å of both atoms' shortest: W–Na 31.0 per nm² at 3.06–3.74 Å", "structure": {"cell_A": [[-7.246, 0.0, 0.0], [0.0, -10.247, 0.0], [0.0, 0.0, 38.4]], "symbols": "Na Na Na Na Na Na Na Na Na Na Na Na Na Na Na Na Na Na Na Na Na Na Na Na W W W W W W W W W W W W W W W W W W W W W W W W W W W W W W W W W W W W W W W W W W W W W W W W W W W W W W W W W W W W W W W W", "substrate_atoms": 24, "positions_from_the_learned_potential_A": [[-3.62, -5.12, 7.25], [-4.83, -6.84, 10.2], [-3.5, -4.96, 13.09], [-4.27, -6.72, 15.81], [-4.83, -1.71, 7.25], [-6.04, -3.42, 10.2], [-4.87, -1.74, 12.89], [-5.95, -3.4, 15.87], [-7.24, -5.12, 7.25], [-1.21, -6.84, 10.2], [-7.22, -5.23, 13.16], [-0.87, -6.73, 16.68], [-1.21, -1.71, 7.25], [-2.41, -3.42, 10.2], [-1.21, -1.72, 13.24], [-2.04, -3.41, 16.6], [-2.41, -8.54, 7.25], [-3.62, -0.01, 10.2], [-2.4, -8.52, 13.17], [-4.0, -0.27, 15.82], [-6.04, -8.54, 7.25], [-7.24, -0.01, 10.2], [-6.1, -8.61, 13.29], [-0.66, -0.0, 16.67], [-1.28, -4.54, 31.15], [-1.28, -7.1, 31.15], [-4.07, -5.82, 30.46], [-5.74, -3.26, 30.47], [-3.14, -3.26, 29.72], [-6.67, -5.82, 29.72], [-2.23, -5.82, 28.75], [-0.33, -3.25, 28.75], [-4.91, -4.54, 27.88], [-4.91, -7.1, 27.88], [-0.36, -5.82, 27.02], [-2.21, -3.26, 27.02], [-6.72, -3.25, 26.13], [-3.1, -5.81, 26.13], [-5.82, -5.81, 25.24], [-3.99, -3.25, 25.24], [-1.28, -4.53, 24.37], [-1.29, -7.1, 24.37], [-3.99, -5.81, 23.49], [-5.82, -3.25, 23.5], [-3.09, -3.26, 22.61], [-6.74, -5.82, 22.61], [-2.21, -5.81, 21.69], [-0.37, -3.25, 21.69], [-4.93, -4.52, 20.92], [-4.9, -7.08, 20.92], [-0.36, -5.81, 19.94], [-2.26, -3.26, 19.96], [-6.94, -3.31, 19.03], [-3.01, -5.87, 19.02], [-5.52, -5.97, 18.47], [-4.41, -3.44, 18.49], [-1.28, -9.66, 31.15], [-1.28, -1.98, 31.15], [-4.07, -0.69, 30.46], [-5.74, -8.39, 30.47], [-3.14, -8.38, 29.72], [-6.67, -0.7, 29.72], [-2.23, -0.7, 28.75], [-0.33, -8.38, 28.75], [-4.91, -9.66, 27.88], [-4.91, -1.98, 27.88], [-0.36, -0.69, 27.02], [-2.21, -8.38, 27.02], [-6.72, -8.37, 26.13], [-3.1, -0.69, 26.13], [-5.82, -0.69, 25.24], [-3.99, -8.38, 25.24], [-1.28, -9.66, 24.37], [-1.29, -1.97, 24.37], [-3.99, -0.69, 23.49], [-5.82, -8.38, 23.5], [-3.08, -8.38, 22.6], [-6.73, -0.69, 22.61], [-2.2, -0.69, 21.69], [-0.36, -8.37, 21.7], [-4.89, -9.64, 20.91], [-4.91, -1.96, 20.92], [-0.33, -0.68, 19.95], [-2.19, -8.38, 19.93], [-6.76, -8.43, 19.05], [-2.94, -0.78, 19.01], [-5.44, -0.9, 18.47], [-4.27, -8.57, 18.46]], "relaxed_positions_A": [[-3.62, -5.12, 7.25], [-4.83, -6.84, 10.2], [-3.49, -4.95, 13.05], [-4.3, -6.66, 15.79], [-4.83, -1.71, 7.25], [-6.04, -3.42, 10.2], [-4.87, -1.72, 12.87], [-5.92, -3.36, 15.87], [-7.24, -5.12, 7.25], [-1.21, -6.84, 10.2], [-7.21, -5.23, 13.15], [-0.89, -6.75, 16.68], [-1.21, -1.71, 7.25], [-2.41, -3.42, 10.2], [-1.21, -1.72, 13.23], [-2.02, -3.43, 16.6], [-2.41, -8.54, 7.25], [-3.62, -0.01, 10.2], [-2.41, -8.5, 13.16], [-4.0, -0.26, 15.83], [-6.04, -8.54, 7.25], [-7.24, -0.01, 10.2], [-6.12, -8.63, 13.28], [-0.69, -0.02, 16.66], [-1.28, -4.58, 31.19], [-1.29, -7.15, 31.19], [-4.08, -5.86, 30.5], [-5.74, -3.3, 30.5], [-3.14, -3.3, 29.76], [-6.67, -5.86, 29.76], [-2.24, -5.86, 28.78], [-0.34, -3.3, 28.78], [-4.91, -4.58, 27.92], [-4.91, -7.14, 27.92], [-0.37, -5.86, 27.05], [-2.21, -3.3, 27.06], [-6.72, -3.29, 26.16], [-3.1, -5.86, 26.16], [-5.82, -5.86, 25.28], [-4.0, -3.29, 25.28], [-1.29, -4.57, 24.4], [-1.29, -7.14, 24.4], [-4.0, -5.86, 23.53], [-5.82, -3.3, 23.53], [-3.1, -3.3, 22.65], [-6.73, -5.86, 22.65], [-2.21, -5.87, 21.73], [-0.37, -3.3, 21.73], [-4.93, -4.57, 20.94], [-4.9, -7.12, 20.93], [-0.36, -5.86, 20.0], [-2.25, -3.3, 20.01], [-6.9, -3.3, 19.04], [-3.04, -5.86, 19.04], [-5.51, -5.86, 18.49], [-4.41, -3.31, 18.53], [-1.28, -9.71, 31.19], [-1.29, -2.02, 31.19], [-4.08, -0.74, 30.5], [-5.74, -8.43, 30.5], [-3.14, -8.42, 29.76], [-6.67, -0.74, 29.76], [-2.24, -0.74, 28.78], [-0.34, -8.42, 28.78], [-4.91, -9.7, 27.92], [-4.91, -2.02, 27.92], [-0.37, -0.73, 27.05], [-2.21, -8.42, 27.06], [-6.72, -8.42, 26.16], [-3.1, -0.73, 26.16], [-5.82, -0.73, 25.28], [-4.0, -8.42, 25.28], [-1.29, -9.7, 24.4], [-1.29, -2.01, 24.4], [-4.0, -0.73, 23.53], [-5.82, -8.42, 23.53], [-3.09, -8.42, 22.64], [-6.73, -0.74, 22.65], [-2.2, -0.74, 21.73], [-0.36, -8.43, 21.74], [-4.89, -9.68, 20.94], [-4.92, -2.0, 20.95], [-0.34, -0.73, 20.0], [-2.2, -8.42, 19.99], [-6.74, -8.43, 19.07], [-2.97, -0.76, 19.04], [-5.45, -0.78, 18.51], [-4.29, -8.45, 18.46]], "largest_force_eV_per_A": 0.074}, "run_times": ["structure search with the learned potential PET-MAD and D3 (88 atoms): 138 s on 16 vCPUs (AMD EPYC).", "r²SCAN+rVV10 relaxation of a slab in our DFT code, 5 runs (24 to 88 atoms): 38 to 421 s each on 16 vCPUs (Intel Xeon).", "r²SCAN+rVV10 single point of a slab in our DFT code, 5 runs (24 to 88 atoms): 37 to 375 s each on 16 vCPUs (Intel Xeon)."]}